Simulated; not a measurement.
{"formula": "TiP3O9", "space_group": "Cc", "property": "refractive index and optical absorption", "method": {"name": "r²SCAN+U by independent particles, moved to HSE06's gap, without excitons, local fields, phonons or spin–orbit coupling", "program": "dft", "known_error": "We have no test on magnets, and in our tests on 54 other crystals with direct gaps over 1.2 eV, it missed the refractive index measured below the gap by 3% on average."}, "notes": ["In a magnet one shift for all transitions is crude, and those within an ion's own shell, which colour many such crystals, are missing.", "The onsets share the error of HSE06's gap. In our tests on seven magnetic oxides of Ti or V, HSE06's gap was 0.9 to 2.2 eV wider than the measured one.", "Coordinates of k are in the reciprocal axes of the conventional cell.", "The remaining notes are on the crystal's structure and ground state.", "A crystal with this formula and space group has been made, but this one began from another, predicted structure, and needn't have the same arrangement of atoms.", "r²SCAN+U can choose the wrong magnetic order, or give one to a crystal that really has none.", "A U can give moments to a compound with one d electron that really has none, as it does the metal SrVO₃, and VO₂, whose ions really pair."], "caution": "Some of these results are doubtful; see the notes after them.", "values": {"refractive_index_at_long_wavelengths": 1.63, "electronic_permittivity": 2.64, "refractive_index_at_589_nm": 1.64, "refractive_index_at_589_nm_by_polarisation": {"along b": 1.63, "nearly perpendicular to the ab plane": 1.64, "at 3° from a": 1.65}, "birefringence_at_long_wavelengths": 0.02, "birefringence_at_589_nm": 0.021, "abbe_number": 52, "onset_of_direct_absorption_at_1_per_μm_eV": 3.27, "onset_above_band_gap_eV": 0.22, "onset_of_direct_absorption_at_10_per_μm_eV": 6.45, "direct_absorption_at_589_nm_per_μm": 0, "efficiency_of_an_ideal_solar_cell_0.5_μm_thick_by_direct_absorption_percent": 0.9}, "structure": {"cell": {"a": 13.403, "b": 6.56, "c": 9.592, "beta": 127.44}, "sites": [["Ti", "4a", 0, 0.2395, 0], ["P", "4a", 0.1411, 0.1038, 0.826], ["P", "4a", 0.2439, 0.4395, 0.735], ["P", "4a", 0.359, 0.0892, 0.6751], ["O", "4a", 0.0336, 0.1264, 0.8322], ["O", "4a", 0.124, 0.0349, 0.1905], ["O", "4a", 0.152, 0.4147, 0.0965], ["O", "4a", 0.1751, 0.3248, 0.7992], ["O", "4a", 0.2674, 0.0548, 0.0138], ["O", "4a", 0.2686, 0.2749, 0.6381], ["O", "4a", 0.3633, 0.4745, 0.3926], ["O", "4a", 0.3978, 0.0189, 0.3379], ["O", "4a", 0.4598, 0.1638, 0.6661]], "relaxed_in": "r²SCAN+U (U = 1.4 eV on Ti)", "starting_structure": "a calculated one from the Alexandria database"}, "ground_state": {"method": "r²SCAN+U", "program": "dft", "energy_above_hull_meV_per_atom": 7, "magnetic_order": "ferromagnetic", "kind_of_order_is_decided_in_this_method": false}, "notes_on_the_results": {"notes": ["Every transition is moved up by 1.18 eV, which makes the least direct gap 3.08 eV, as in HSE06. The band gap in HSE06 is 3.05 eV, and without phonons nothing is absorbed between the two.", "The transition across r²SCAN+U's least direct gap, at a point near k = (0, 0.15, 0), is forbidden or nearly so: its Kane energy 2|p|²/m is under 0.01 eV. No transition at that point up to 3.0 eV higher has a mean Kane energy of 1 eV.", "Some polarisation reaches 1 per μm at 3.23 eV, but from 3.40 to 5.37 eV none does, and only at 6.13 eV do they all. The first polarisation lies at 4° from c and the last at 19° from a, 30° apart. In between, the strongest absorption falls back to 0.00 per μm, at 3.66 eV.", "Up to 10 eV, the mean ε₂, smoothed by 0.1 eV, has peaks of 1.1 at 7.3 eV and 1.5 at 8.6 eV.", "Sunlight (AM1.5G) offers 1.6 mA/cm² above the band gap of 3.05 eV, of which a film 500 nm thick on a mirror, with no reflection at its front, absorbs 0.3. With only the radiative loss of a perfect absorber with that gap, a film's efficiency would be 0.9%.", "A weaker band lies below the main absorption, and the onset at 1 per μm may be either's.", "The remaining notes are on the crystal's structure and ground state.", "The crystal lies 7 meV per atom above another structure of this formula, a measured one (COD 2010155) in space group Cc too but with its atoms arranged differently.", "The magnetic order is undecided, since the lowest states are too close to rank with confidence.", "The gap depends on the order: in r²SCAN+U and on the same k-points, another state, with opposed spins and no net moment, has a gap that is 0.12 eV wider."]}, "run_times": {"this_property": ["HSE06 single point with band energies (26 atoms, 30 k-points, bands at 5 k-points, spin-polarised): 1.9 min on 16 vCPUs (AMD EPYC).", "r²SCAN+U single point with independent-particle optics (26 atoms, 144 k-points, 166 bands, k·p interpolation between the k-points, spin-polarised): 2.0 min on 16 vCPUs (AMD EPYC).", "r²SCAN+U single point with independent-particle optics (26 atoms, 144 k-points, 1 k-point for the optics, 47 empty bands, spin-polarised): 2.2 min on 16 vCPUs (AMD EPYC).", "Together these used 97 vCPU-minutes."]}}